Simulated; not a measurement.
{"formula": "HoFe4Al8", "space_group": "I4/mmm", "property": "vacancy", "of": {"defect": "Al vacancy", "site": ["Al", "8i", 0.3411, 0, 0], "charge": 0}, "method": {"name": "r²SCAN supercell, relaxed in a fixed cell", "program": "our DFT code", "known_error": "In 25 pure metals the vacancy's energy was 0.3 eV from the measured one on average and up to 1.1 eV off; no alloy or metallic compound was checked, and of magnetic compounds only two oxides, whose O vacancies were 0.3 and 0.9 eV too high."}, "notes": ["It is in a ferromagnetic supercell of 52 atoms that repeats every 10.0 Å.", "The 4f electrons of Ho are held in the core, so their moments are left out, and their number can't change beside a vacancy.", "In the compound the chemical potential of Al is at most its element's, and wherever it is lower, the vacancy costs less by as much.", "An element's sites are numbered in the order in which the structure lists them.", "The remaining notes are on the crystal's structure and ground state.", "Ho is calculated as trivalent, with its 4f electrons held in the core, so their moment and levels are left out. Its PAW file is pslibrary's, regenerated with an added f projector that was set by agreement with VASP.", "r²SCAN can give a metal moments that are too large, or that the real one lacks, and can choose the wrong order."], "values": {"formation_energy_with_its_atom_put_in_its_element_eV": 2.35, "the_same_with_no_atom_moved_eV": 2.44, "element_as": "fcc Al (space group Fm-3m)", "change_of_net_moment_without_4f_moments_muB": 1.3}, "structure": {"cell": {"a": 8.696, "c": 4.993}, "sites": [["Ho", "2a", 0, 0, 0], ["Fe", "8f", 0.25, 0.25, 0.25], ["Al", "8i", 0.3411, 0, 0], ["Al", "8j", 0.2781, 0.5, 0]], "relaxed_in": "r²SCAN", "starting_structure": "a calculated one from the Materials Project"}, "ground_state": {"method": "r²SCAN", "program": "our DFT code", "energy_above_hull_meV_per_atom": 0, "magnetic_order_without_4f_moments": "ferromagnetic"}, "notes_on_the_results": {"notes": ["Of the sites that DFT relaxed, the cheapest is Al1.", "Relaxing moves the nearest atoms: 4 Fe by 0.02 Å outwards; 5 Al by 0.04 Å inwards on average; 1 Ho by 0.12 Å inwards.", "A learned potential (PET-OMat) gave DFT its first guesses, and found no other low minimum by pushing the atoms around this vacancy. Also relaxed: Al2, 0.18 eV higher (its largest move is Al's 0.19 Å). That comparison is only on the relaxation's coarser k-points."]}, "run_times": {"this_property": ["The learned potential PET-OMat, relaxations of a supercell with a vacancy (51 atoms, 2 defect positions): 26 s on 16 vCPUs (Intel Xeon).", "Our DFT code, r²SCAN relaxation in a fixed cell, 3 runs (3×3×3 k-mesh, spin-polarised, 4 steps): from 78 s (52 atoms) to 82 s (51 atoms) on 16 vCPUs (Intel Xeon), summing to 4.0 min.", "Our DFT code, r²SCAN single point, 4 runs (spin-polarised): from 17 s (13 atoms, 108 k-points) to 84 s (51 atoms, 3×3×3 k-mesh) on 4 vCPUs, summing to 3.4 min.", "Our DFT code, r²SCAN single point (51 atoms, 192 k-points, spin-polarised): 3.2 min on 16 vCPUs (Intel Xeon).", "Together these used 2.3 vCPU-hours.", "Its runs, timed or not, include those on the perfect crystal, but not any shared ones behind its element's energy."]}}